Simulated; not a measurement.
{"film": "amorphous In–Ga–Zn oxide (In:Ga:Zn = 1:2:1)", "defect": "an oxygen vacancy", "method": "Plane-wave PAW DFT in VASP 6.6.1, with the potentials In_d, Ga_d_GW, Zn, O and H, at 450 eV, in a periodic amorphous cell of about 72 metal atoms, made self-consistent at the one k-point (¼, ¼, ¼). Each run begins with a rough one in PBEsol, which in a charged cell gives a BRMIX warning, as it starts from neutral atoms. Every run is a single point at a structure that r²SCAN relaxed in our DFT code, in a cell that a learned potential had quenched. A defect's structure is a minimum from a search about one site. It needn't be the lowest there, nor its charge the stable one. The cell has one defect for about 100 O, and a uniform background cancels any charge. Its O are matched to the perfect film's by the least movement, which also names any vacant site, and a distance from the defect is from the nearest of that site and its H. r²SCAN and LAK are meta-GGAs, and HSE06 is a screened hybrid. A shift is a core electron's binding energy, as XPS sees it, less its element's mean in the perfect cell. An initial-state shift has no hole, and is that of the depth of r²SCAN's 1s level, for the metals too. A shift with the hole comes from the cost in total energy of taking an electron from one atom's O 1s, In 3d, Ga 2p or Zn 2p shell and out of the cell, while the valence electrons relax, without spin, and the atoms and the other core electrons are held. That cost less the 1s level's depth is set against its mean over eight O, or two atoms of that metal, drawn at random from the perfect cell, and the difference is added to the initial-state shift. A defect's cell is aligned with the perfect one on the levels of the half of the atoms that lie furthest from the defect. The atoms described are any hydroxyl's O, the nearest metal to any H on metal and, where electrons are trapped, the nearby metal or pair of metals whose spheres gain most s electrons in r²SCAN. Beside an H, those must also match the metals that hold the electrons in our DFT code. If that leaves no O or no metal, the most changed one is added, which is that within 4 Å whose 1s level the defect moves most, up or down. In, Ga and Zn count as bonded to O within 2.65, 2.35 and 2.5 Å, and to H within 2.45, 2.2 and 2.25, and H to O within 1.3.", "film's_making": "The film is modelled by 8 cubic, periodic and stoichiometric cells of 171 atoms, with no surface and no hydrogen of their own. A learned potential cooled each from a melt, at 10 K/ps from 1,900 to 700 K, at no pressure. r²SCAN relaxed the cells to zero pressure, though a cube keeps a shear stress of about 1 GPa, and aged them: it put a vacancy (neutral, and +2) or a proton at each O, or a hydride beside each metal atom, relaxed, undid that and relaxed again, and kept any form that was over 0.04 eV lower with no O–O or metal–metal bond. A wider search can still find lower ones. A sputtered or ALD film isn't made so, and its structure may differ.", "known_errors": "An initial-state shift can have the wrong sign beside a defect: in our first 450 or so defects, r²SCAN's hole added 0.4 to 1.0 eV at a hydroxyl, and took 0.3 to 1.0 eV from a metal with trapped electrons, 0.2 ± 0.1 from a hydride's metal and 0.1 ± 0.2 from an O beside a vacancy. Beside a charged defect that was alone, with no free carriers, the shifts would be roughly 0.2 eV higher for each positive charge and lower for each negative one, which can be 100% of them, and that isn't added. The few drawn atoms leave the zero of the shifts with a hole unsure by about 0.04 eV, or 8% of a shift of 0.5 eV. In five defects' cells, a cutoff of 600 eV or four k-points moved r²SCAN's shifts by at most 0.01 eV, or 2% of their mean size. Between gases, such shifts were within about 5% of those of PySCF with all electrons, though each metal had only two or three gases. No larger cell was tried, and no second code has repeated a film.", "lab_check": "Against hydroxyls' measured O 1s shifts in eight crystalline hydroxides and oxyhydroxides, r²SCAN's were 14% (0.16 eV) off on average, mostly too small, which passes our bar of 25%. LAK's and HSE06's were 12% off. In amorphous InGaZnO₄, ZnGa₂O₄ and ZnAl₂O₄, seven separations of O 1s from a metal's line, less the same in that metal's own oxide, were 92% (0.23 eV) off in r²SCAN, which misses that bar, though the sources themselves scatter by 0.1 to 0.3 eV. The shifts of metal–metal bonds in GaSe and InSe had the right sign and were 33% too small, but are too few for a test. No shift at a vacancy or a hydride was checked.", "series": "XPS shifts: oxygen vacancies in amorphous In–Ga–Zn oxide (In:Ga:Zn = 1:2:1)", "cell": {"name": "cell 4, site 139", "atoms_with_no_defect": "In18 Ga36 Zn18 O99", "side_Å": 12.97, "film's_density_g/cm³": 5.66}, "charge": "+2", "metals_about_the_vacant_site_in_the_perfect_film": "Ga3", "atoms_within_4_Å_of_the_defect_or_described_below,_by_their_numbers_in_this_cell,_xyz_in_Å": "the vacant site: 0.00 0.00 0.00; O 152: 0.70 0.46 -2.33; Ga 29: -0.88 -1.56 1.75; Ga 30: -1.11 0.15 -2.44; O 94: 0.21 2.77 -0.67; O 76: -2.25 1.11 -1.41; O 164: -2.42 -0.49 1.48; O 102: 0.64 -1.31 2.64; O 146: -0.98 -2.84 0.38; O 134: -0.90 0.98 2.88; Ga 45: 1.85 2.67 0.23; Zn 57: -3.23 0.82 0.14; O 129: -1.22 -1.67 -2.64; O 109: 3.07 1.29 0.66; Zn 71: 1.99 -0.89 -2.61; Ga 42: 0.94 2.31 -2.33; O 108: 1.20 3.04 1.93; Ga 25: -0.45 2.74 2.70; O 83: 2.66 2.47 -1.65", "about_this_form": ["The film doesn't go back once this defect is undone, so its changes include a lasting rearrangement."], "atoms": [{"line": "O 1s of atom 152", "is": "the most changed O within 4 Å", "neighbours_(and_how_many_O_each_metal_has)": "Ga at 1.84 Å (4 O), Ga at 1.86 Å (4 O), Zn at 1.89 Å (4 O)", "from_the_defect_Å": 2.48, "in_the_perfect_film": "Ga at 1.85 Å (5 O), Ga at 1.86 Å (4 O), Zn at 1.90 Å (4 O)", "moved_from_there_Å": 0.27, "initial-state_shift_in_r²SCAN_eV": 0.49, "of_which_the_change_from_the_perfect_film_eV": 0.65, "shift_with_the_hole_eV": {"r²SCAN": 0.74, "LAK": 0.74, "HSE06": 0.74}}, {"line": "Ga 2p of atom 29", "is": "the most changed metal within 4 Å", "neighbours": "O at 1.79, 1.87, 1.89 and 2.01 Å; nearest metal Zn at 2.77 Å", "from_the_defect_Å": 2.5, "in_the_perfect_film": "O at 1.82, 1.83, 1.91 and 1.94 Å; nearest metal Zn at 3.16 Å", "moved_from_there_Å": 0.69, "initial-state_shift_in_r²SCAN_eV": 1.01, "of_which_the_change_from_the_perfect_film_eV": 0.7, "shift_with_the_hole_eV": {"r²SCAN": 0.96, "LAK": 0.97, "HSE06": 1.01}}], "other_atoms_within_4_Å": {"columns": "the atom (and its neighbours), its distance from the defect in Å, its initial-state shift in r²SCAN, and the change in that from the perfect film, in eV", "rows": ["Ga 30 (4 O, was 5 O) 2.69 -0.30 -0.01", "O 94 (Ga3) 2.86 0.22 -0.05", "O 76 (GaZn2) 2.87 -0.39 0.16", "O 164 (InGa2Zn) 2.88 0.96 0.25", "O 102 (Ga2Zn) 3.02 0.41 0.32", "O 146 (InGaZn, was In2GaZn) 3.02 0.61 0.20", "O 134 (Ga2Zn) 3.17 -0.59 -0.04", "Ga 45 (5 O, was 4 O) 3.26 0.25 0.02", "Zn 57 (4 O) 3.33 0.01 -0.07", "O 129 (InGa2) 3.35 0.28 0.26", "O 109 (Ga2Zn) 3.39 0.55 0.06", "Zn 71 (4 O) 3.40 0.58 0.42", "Ga 42 (4 O) 3.41 0.07 0.34", "O 108 (InGa2) 3.79 -0.35 -0.15", "Ga 25 (4 O) 3.87 -0.35 -0.07", "O 83 (InGa3, was InGa2) 3.99 0.12 0.31"]}, "initial-state_shifts_in_r²SCAN_of_the_cell's_98_O": {"mean_change_from_the_perfect_film_of_the_11_within_4_Å_eV": 0.18, "greatest_eV": {"here": 0.96, "at_the_same_sites_in_the_perfect_film": 0.71}, "number_over_+0.8_eV": {"here": 3, "at_the_same_sites_in_the_perfect_film": 0}}, "rough_addition_to_the_shifts_beside_the_defect_if_it_were_alone,_with_no_background_or_free_carriers,_as_a_point_charge_in_the_film's_calculated_static_permittivity_eV": 0.42, "mean_seconds_for_one_hole_on_16_vCPUs,_with_the_last_two_starting_from_r²SCAN's_orbitals": {"the start in PBEsol": 346, "r²SCAN": 610, "LAK": 731, "HSE06": 3840}, "run_times": ["r²SCAN ground state, with core levels and field gradients, in VASP, 2 runs (170 to 171 atoms): 835 to 1,137 s each on 16 vCPUs (AMD EPYC).", "single points with a core hole in r²SCAN, then LAK, then HSE06, in VASP, 2 runs (170 atoms): 5,303 to 5,757 s each on 16 vCPUs (AMD EPYC).", "LAK ground state, with core levels and field gradients, in VASP (170 atoms): 735 s on 16 vCPUs (AMD EPYC).", "HSE06 ground state, with core levels and field gradients, in VASP (170 atoms): 2,619 s on 16 vCPUs (AMD EPYC)."]}